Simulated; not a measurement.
{"formula": "Nd4PdO7", "space_group": "P-1", "property": "electric field gradients and quadrupole couplings", "method": {"name": "r²SCAN", "program": "our DFT code", "known_error": "In our tests on 74 crystals, 83 quadrupole couplings of various elements lay typically 10% from the measured ones, and within 25% four times in five, though small ones can be far off."}, "notes": ["The gradients are for atoms at rest. Vzz is the tensor's principal value of largest size. A coupling is the size of eQVzz/h, for the isotope's tabulated quadrupole moment Q (Stone, IAEA, INDC(NDS)-0833, 2021). A site's number counts its element's sites in the structure's order.", "Any hyperfine field from the 4f moments of Nd is left out.", "The remaining notes are on the crystal's structure and ground state.", "Nd is calculated as trivalent, with its 4f electrons held in the core, so their moment and levels are left out. Its PAW file is pslibrary's, regenerated with an added f projector that was set by agreement with VASP.", "In our tests on compounds of Rh, Ir, Pd, Pt or Au with oxygen or a halogen, the gap in r²SCAN was typically 30 to 50% narrower than HSE06's, which may itself be too wide."], "caution": "Some of these results are doubtful; see the notes after them.", "structure": {"cell": {"a": 6.978, "b": 7.308, "c": 7.952, "alpha": 69.51, "beta": 71.87, "gamma": 84.02}, "sites": [["Nd", "2i", 0.2098, 0.6052, 0.2688], ["Nd", "2i", 0.2073, 0.6284, 0.7853], ["Nd", "2i", 0.3323, 0.172, 0.6218], ["Nd", "2i", 0.3625, 0.142, 0.1447], ["Pd", "1a", 0, 0, 0], ["Pd", "1b", 0, 0, 0.5], ["O", "2i", 0.0499, 0.9355, 0.2576], ["O", "2i", 0.1529, 0.4163, 0.0958], ["O", "2i", 0.1553, 0.4599, 0.5998], ["O", "2i", 0.2603, 0.8603, 0.9187], ["O", "2i", 0.2925, 0.9268, 0.4925], ["O", "2i", 0.4392, 0.3399, 0.2982], ["O", "2i", 0.4917, 0.2111, 0.8241]], "relaxed_in": "r²SCAN", "starting_structure": "a calculated one from the Materials Project"}, "values": {"sites": {"Nd1": {"Vzz_1e21_V_per_m2": null}, "Nd2": {"Vzz_1e21_V_per_m2": null}, "Nd3": {"Vzz_1e21_V_per_m2": null}, "Nd4": {"Vzz_1e21_V_per_m2": null}, "Pd1": {"Vzz_1e21_V_per_m2": null}, "Pd2": {"Vzz_1e21_V_per_m2": null}, "O1": {"Vzz_1e21_V_per_m2": 12.4, "asymmetry": 0.24, "Vzz_axis": "along c", "isotope": "17O", "quadrupole_coupling_size_MHz": 7.7, "highest_NQR_line_MHz": 2.29}, "O2": {"Vzz_1e21_V_per_m2": -1.54, "asymmetry": 0.67, "Vzz_axis": "at 39° to its shortest bond (to Nd)", "isotope": "17O", "quadrupole_coupling_size_MHz": 0.953, "highest_NQR_line_MHz": 0.266}, "O3": {"Vzz_1e21_V_per_m2": 0.86, "asymmetry": 0.88, "Vzz_axis": "at 63° to its shortest bond (to Nd)", "isotope": "17O", "quadrupole_coupling_size_MHz": 0.532, "highest_NQR_line_MHz": 0.143}, "O4": {"Vzz_1e21_V_per_m2": 9.73, "asymmetry": 0.38, "Vzz_axis": "towards a neighbouring Pd", "isotope": "17O", "quadrupole_coupling_size_MHz": 6.03, "highest_NQR_line_MHz": 1.76}, "O5": {"Vzz_1e21_V_per_m2": 10.3, "asymmetry": 0.17, "Vzz_axis": "towards a neighbouring Pd", "isotope": "17O", "quadrupole_coupling_size_MHz": 6.39, "highest_NQR_line_MHz": 1.91}, "O6": {"Vzz_1e21_V_per_m2": -0.82, "asymmetry": 0.51, "Vzz_axis": "at 81° to its shortest bond (to Nd)", "isotope": "17O", "quadrupole_coupling_size_MHz": 0.509, "highest_NQR_line_MHz": 0.146}, "O7": {"Vzz_1e21_V_per_m2": 1.73, "asymmetry": 0.37, "Vzz_axis": "at 87° to its shortest bond (to Nd)", "isotope": "17O", "quadrupole_coupling_size_MHz": 1.07, "highest_NQR_line_MHz": 0.314}}}, "ground_state": {"method": "r²SCAN", "program": "our DFT code", "energy_above_hull_meV_per_atom": 4, "magnetic_order_without_4f_moments": "none"}, "notes_on_the_results": {"notes": ["In 10²¹ V/m², Vzz comes out as +8.48 (asymmetry 0.96) at Nd1, +23.9 (asymmetry 0.50) at Nd2, +15.0 (asymmetry 0.74) at Nd3 and +9.47 (asymmetry 0.59) at Nd4. That isn't given as a value, since the 4f electrons are frozen as a round shell, which leaves out their own gradient.", "In 10²¹ V/m², Vzz comes out as +8.21 (asymmetry 0.97) at Pd1 and −8.29 (asymmetry 0.78) at Pd2. That isn't given as a value, since it's what is left of large parts that cancel, on which our codes have disagreed.", "By Löwdin's projections, O1's p orbital along the axis of Vzz holds 1.48 electrons, and the two across it 1.74 each on average; O4's p orbital along the axis of Vzz holds 1.52 electrons, and the two across it 1.74 each on average; O5's p orbital along the axis of Vzz holds 1.51 electrons, and the two across it 1.74 each on average. These counts move charge from anions to cations, so they compare only between sites with like neighbours, and to about 0.03 electron. In our tests such counts followed large changes of a gradient, but not always those of about 10%.", "Where the asymmetry is near 1, Vzz's sign and axis say little."]}, "run_times": {"this_property": ["Our DFT code, r²SCAN single point with electric field gradients (24 atoms, 112 k-points): 18 s on 16 vCPUs (AMD EPYC).", "Our DFT code, r²SCAN single point (24 atoms, 112 k-points): 31 s on 16 vCPUs (AMD EPYC).", "Together these used 13 vCPU-minutes."]}}